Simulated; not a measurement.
{"formula": "Ca2CrNbO6", "space_group": "P2_1/c", "property": "surface energy and band edges", "of": {"face": "(0 0 1)", "terminations": ["Ca2O2, with 2 O at 1.59 Å beneath it as cut", "2 O, with CrNb at 0.34 Å beneath it as cut"]}, "method": {"name": "r²SCAN+U (U = 1 eV on Cr) on a slab, with HSE06 for the band edges that are marked so", "program": "dft", "known_error": "Magnets with a gap are untested, and on ten faces of other crystals ionisation energies were on average 0.8 eV too low in r²SCAN and 0.4 eV off in HSE06, and up to 1.7 and 1.1 too low. No slab in those tests had a U."}, "notes": ["The slab was started in the crystal's magnetic order, and no other was tried at the face.", "The band edges are the crystal's own, and leave out the face's states in the gap, which either side may hold.", "The moments are sizes, for each element's outermost atoms, however deep those lie. Each is within a sphere whose radius is about 0.4 of its atom's shortest bond, so a change in that bond at the face changes the value by that alone.", "The cut breaks 20.1 Ca–O (2.36 to 2.72 Å), 3.4 Cr–O (1.98 Å) and 3.4 Nb–O (1.98 Å) bonds per nm², for the two new faces together.", "The slab's two sides differ, so its energy and stress are their means, and any pair of numbers is in the order of the terminations.", "With a U, the d or f electrons at a face may have several states, and no other was sought.", "The slab is bare and stoichiometric. A learned potential (PET-OMat) chose its cut and starting positions, from which r²SCAN+U relaxed it, with its middle held. A reconstruction may have been missed.", "The remaining notes are on the crystal's structure and ground state.", "In our tests on oxides, the gap in r²SCAN with a U missed measured ones by 0.5 eV on average, and was about as often too wide as too narrow.", "r²SCAN+U can choose the wrong magnetic order, or give one to a crystal that really has none."], "values": {"mean_surface_energy_J_per_m2": 1.42, "ionisation_energy_eV": [3.7, 5.44], "electron_affinity_eV": [1.24, 2.98], "ionisation_energy_hse06_eV": [4.57, 6.27], "electron_affinity_hse06_eV": [0.89, 2.59], "filled_surface_states_above_valence_top_eV": 0.59, "mean_tensile_surface_stress_averaged_over_directions_N_per_m": 0.9, "outer_atoms_move_out_from_slab_middle_A": [{"Ca": -0.18, "O": 0.02}, {"O": -0.09}], "moment_within_spheres_of_topmost_atoms_μB": [{"Cr": 2.36}, {"Cr": 2.31}], "their_moment_within_spheres_in_the_crystal_μB": [{"Cr": 2.39}, {"Cr": 2.39}]}, "structure": {"cell": {"a": 5.403, "b": 5.518, "c": 9.39, "beta": 124.93}, "sites": [["Ca", "4e", 0.2382, 0.0462, 0.7486], ["Cr", "2a", 0, 0, 0], ["Nb", "2d", 0.5, 0, 0.5], ["O", "4e", 0.1634, 0.2069, 0.4573], ["O", "4e", 0.2494, 0.7084, 0.4551], ["O", "4e", 0.3339, 0.0234, 0.25]], "relaxed_in": "r²SCAN+U (U = 1 eV on Cr)", "starting_structure": "a calculated one from the Open Quantum Materials Database", "slab": {"atoms": 60, "thickness_A": 23.1, "surface_cell": {"a": 5.4, "b": 5.52, "gamma": 90.0}}}, "ground_state": {"method": "r²SCAN+U", "program": "dft", "energy_above_hull_meV_per_atom": 0, "magnetic_order": "antiferromagnetic"}, "run_times": {"this_property": ["The learned potential PET-OMat, first guess at the structure, which DFT may not use (20 atoms): 12 s on 4 vCPUs (AMD EPYC).", "The learned potential PET-OMat, screening and relaxations of candidate slabs, 3 runs (at most 96 atoms): from 1.8 min (1 face) to 4.7 min (14 faces) on 16 vCPUs (AMD EPYC), summing to 8.3 min.", "r²SCAN+U single point, 13 runs (spin-polarised): from 9 s (20 atoms, 60 k-points) to 82 s (60 atoms, 16 k-points, cell with vacuum) on 16 vCPUs (AMD EPYC), summing to 8.5 min.", "r²SCAN+U relaxation in a fixed cell, 6 runs (9 k-points, spin-polarised, cell with vacuum): from 38 s (40 atoms, 5 steps) to 87 s (60 atoms, 6 steps) on 16 vCPUs (AMD EPYC), summing to 6.5 min.", "r²SCAN+U single point with band energies, 4 runs (spin-polarised): from 11 s (20 atoms, 36 k-points, bands at 1 k-point) to 3.0 min (60 atoms, 12 k-points, bands at 29 k-points, cell with vacuum) on 16 vCPUs (AMD EPYC), summing to 8.9 min.", "HSE06 single point with band energies (20 atoms, 36 k-points, bands at 6 k-points, spin-polarised): 53 s on 16 vCPUs (AMD EPYC).", "HSE06 single point, 3 runs (40 atoms, spin-polarised, cell with vacuum): from 2.1 min (9 k-points) to 2.5 min (6 k-points) on 16 vCPUs (AMD EPYC), summing to 7.0 min.", "Together these used 11 vCPU-hours.", "These runs were for 3 cuts of its faces together."]}}